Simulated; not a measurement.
{"series": "Ions by the loss of NMe2 from Ir(NMe2)ₙ, in the gas", "what_changes": "the number of NMe2 ligands, n", "about": "These values are gathered from the members' own records, and the series may have further members that aren't given here. A pair of members is compared in the methods that have both. The methods disagree on it if two put it in opposite orders, each by more than any stated margin, and it's otherwise too close to tell if one is within that margin. Signs are counted likewise. A percentage is null where the mean size is within the margin. Agreement between methods doesn't show that they're right.", "quantities": [{"quantity": "the threshold at 0 K of dissociative attachment, with the electron on what is lost, in eV", "methods_and_checks": ["A threshold is the least energy that an electron has to bring for the parts at rest, with no barrier or resonance calculated, and a negative one means that the step gives out energy. Single points in PySCF, in a triple-zeta basis with diffuse functions (quadruple zeta for CCSD(T)), on ωB97X-D3(BJ) structures, with a shared spin–orbit shift and, unless the value is vertical, zero-point energy. A member may never have been made. Each ion has the lowest form that any start reached. Other isomers weren't searched for, and may lie lower. Thresholds of attachment aren't checked against measurements."], "members": [{"member": "e⁻ + Ir(NMe2) → Ir + NMe2⁻", "ωB97M-V": 2.27, "PBE0-D3(BJ)": 2.32, "r²SCAN-D4": 2.53, "B2GP-PLYP-D3(BJ)": 2.48, "CCSD(T)": 2.38}, {"member": "e⁻ + Ir(NMe2)2 → Ir(NMe2) + NMe2⁻", "ωB97M-V": 2.82, "PBE0-D3(BJ)": 2.97, "r²SCAN-D4": 3.03, "B2GP-PLYP-D3(BJ)": 3.07, "CCSD(T)": 3.09}, {"member": "e⁻ + Ir(NMe2)3 → Ir(NMe2)2 + NMe2⁻", "ωB97M-V": 2.43, "PBE0-D3(BJ)": 2.55, "r²SCAN-D4": 2.5, "B2GP-PLYP-D3(BJ)": 2.69}], "agreement": {"margin": 0.05, "all methods": {"on_each_member's_sign": {"agree": 3, "disagree": 0}, "on_each_pair's_order": {"agree": 2, "disagree": 0, "too_close_to_tell": 1}}, "PBE0-D3(BJ) against ωB97M-V": {"on_each_member's_sign": {"agree": 3, "disagree": 0}, "on_each_pair's_order": {"agree": 3, "disagree": 0}, "mean_difference": 0.107, "mean_absolute_difference_as_percent_of_the_mean_size": 4.3, "mean_absolute_difference_in_changes_between_members_as_percent_of_their_mean_size": 18.2}, "r²SCAN-D4 against ωB97M-V": {"on_each_member's_sign": {"agree": 3, "disagree": 0}, "on_each_pair's_order": {"agree": 2, "disagree": 0, "too_close_to_tell": 1}, "mean_difference": 0.18, "mean_absolute_difference_as_percent_of_the_mean_size": 7.2, "mean_absolute_difference_in_changes_between_members_as_percent_of_their_mean_size": 34.5}, "B2GP-PLYP-D3(BJ) against ωB97M-V": {"on_each_member's_sign": {"agree": 3, "disagree": 0}, "on_each_pair's_order": {"agree": 3, "disagree": 0}, "mean_difference": 0.24, "mean_absolute_difference_as_percent_of_the_mean_size": 9.6, "mean_absolute_difference_in_changes_between_members_as_percent_of_their_mean_size": 9.1}, "CCSD(T) against ωB97M-V": {"on_each_member's_sign": {"agree": 2, "disagree": 0}, "on_each_pair's_order": {"agree": 1, "disagree": 0}, "mean_difference": 0.19, "mean_absolute_difference_as_percent_of_the_mean_size": 7.5, "mean_absolute_difference_in_changes_between_members_as_percent_of_their_mean_size": 29.1}}}, {"quantity": "the threshold at 0 K of dissociative ionisation, in eV", "methods_and_checks": ["A threshold is the least energy that an electron has to bring for the parts at rest, with no barrier or resonance calculated, and a negative one means that the step gives out energy. Single points in PySCF, in a triple-zeta basis with diffuse functions (quadruple zeta for CCSD(T)), on ωB97X-D3(BJ) structures, with a shared spin–orbit shift and, unless the value is vertical, zero-point energy. A member may never have been made. Each ion has the lowest form that any start reached. Other isomers weren't searched for, and may lie lower. The check that follows covers only the members that are marked as within it. On 16 measured thresholds of dissociative ionisation (of halomethanes, three hydrides and three carbonyls), ωB97M-V is off by a mean of 0.25 eV (2.1%), which passes the limit of 3% that was set beforehand, as do its trends."], "members": [{"member": "e⁻ + Ir(NMe2) → Ir⁺ + NMe2 + 2 e⁻", "note": "The methods disagree on the spin of Ir⁺: the triplet is lower in ωB97M-V, by up to 0.13 eV. The relaxed Ir⁺ is taken as the quintet in every method. CCSD(T) is unsure, since its triples move it by 0.61 eV for this value.", "ωB97M-V": 11.6, "PBE0-D3(BJ)": 11.58, "r²SCAN-D4": 11.78, "B2GP-PLYP-D3(BJ)": 11.75, "CCSD(T)": 11.56}, {"member": "e⁻ + Ir(NMe2)2 → Ir(NMe2)⁺ + NMe2 + 2 e⁻", "note": "The quartet of Ir(NMe2)⁺ lies too close to its doublet to be sure of its spin. In the reference determinant of CCSD(T), Ir(NMe2)⁺ is a mixture of spins (⟨S²⟩ is 0.97, against 0.75 for a pure doublet), which makes CCSD(T) less sure.", "ωB97M-V": 10.57, "PBE0-D3(BJ)": 10.61, "r²SCAN-D4": 10.65, "B2GP-PLYP-D3(BJ)": 10.69, "CCSD(T)": 10.8}, {"member": "e⁻ + Ir(NMe2)3 → Ir(NMe2)2⁺ + NMe2 + 2 e⁻", "note": "The singlet of Ir(NMe2)2⁺ lies too close to its triplet to be sure of its spin.", "ωB97M-V": 10.02, "PBE0-D3(BJ)": 9.92, "r²SCAN-D4": 9.83, "B2GP-PLYP-D3(BJ)": 10.3}], "agreement": {"margin": 0.05, "all methods": {"on_each_member's_sign": {"agree": 3, "disagree": 0}, "on_each_pair's_order": {"agree": 3, "disagree": 0}}, "PBE0-D3(BJ) against ωB97M-V": {"on_each_member's_sign": {"agree": 3, "disagree": 0}, "on_each_pair's_order": {"agree": 3, "disagree": 0}, "mean_difference": -0.0267, "mean_absolute_difference_as_percent_of_the_mean_size": 0.5, "mean_absolute_difference_in_changes_between_members_as_percent_of_their_mean_size": 8.9}, "r²SCAN-D4 against ωB97M-V": {"on_each_member's_sign": {"agree": 3, "disagree": 0}, "on_each_pair's_order": {"agree": 3, "disagree": 0}, "mean_difference": 0.0233, "mean_absolute_difference_as_percent_of_the_mean_size": 1.4, "mean_absolute_difference_in_changes_between_members_as_percent_of_their_mean_size": 23.4}, "B2GP-PLYP-D3(BJ) against ωB97M-V": {"on_each_member's_sign": {"agree": 3, "disagree": 0}, "on_each_pair's_order": {"agree": 3, "disagree": 0}, "mean_difference": 0.183, "mean_absolute_difference_as_percent_of_the_mean_size": 1.7, "mean_absolute_difference_in_changes_between_members_as_percent_of_their_mean_size": 10.1}, "CCSD(T) against ωB97M-V": {"on_each_member's_sign": {"agree": 2, "disagree": 0}, "on_each_pair's_order": {"agree": 1, "disagree": 0}, "mean_difference": 0.095, "mean_absolute_difference_as_percent_of_the_mean_size": 1.2, "mean_absolute_difference_in_changes_between_members_as_percent_of_their_mean_size": 26.2}}}, {"quantity": "the threshold at 0 K of dissociative attachment, with the electron on what remains, in eV", "methods_and_checks": ["A threshold is the least energy that an electron has to bring for the parts at rest, with no barrier or resonance calculated, and a negative one means that the step gives out energy. Single points in PySCF, in a triple-zeta basis with diffuse functions (quadruple zeta for CCSD(T)), on ωB97X-D3(BJ) structures, with a shared spin–orbit shift and, unless the value is vertical, zero-point energy. A member may never have been made. Each ion has the lowest form that any start reached. Other isomers weren't searched for, and may lie lower. Thresholds of attachment aren't checked against measurements."], "members": [{"member": "e⁻ + Ir(NMe2) → Ir⁻ + NMe2", "ωB97M-V": 1.34, "PBE0-D3(BJ)": 1.31, "r²SCAN-D4": 1.34, "B2GP-PLYP-D3(BJ)": 1.44, "CCSD(T)": 1.23}, {"member": "e⁻ + Ir(NMe2)2 → Ir(NMe2)⁻ + NMe2", "note": "In the reference determinant of B2GP-PLYP-D3(BJ), Ir(NMe2)⁻ is a mixture of spins (⟨S²⟩ is 1.08, against 0.75 for a pure doublet), which makes B2GP-PLYP-D3(BJ) less sure.", "ωB97M-V": 2.47, "PBE0-D3(BJ)": 2.52, "r²SCAN-D4": 2.54, "B2GP-PLYP-D3(BJ)": 2.78, "CCSD(T)": 2.58}, {"member": "e⁻ + Ir(NMe2)3 → Ir(NMe2)2⁻ + NMe2", "ωB97M-V": 1.85, "PBE0-D3(BJ)": 1.95, "r²SCAN-D4": 1.95, "B2GP-PLYP-D3(BJ)": 2.03}], "agreement": {"margin": 0.05, "all methods": {"on_each_member's_sign": {"agree": 3, "disagree": 0}, "on_each_pair's_order": {"agree": 3, "disagree": 0}}, "PBE0-D3(BJ) against ωB97M-V": {"on_each_member's_sign": {"agree": 3, "disagree": 0}, "on_each_pair's_order": {"agree": 3, "disagree": 0}, "mean_difference": 0.04, "mean_absolute_difference_as_percent_of_the_mean_size": 3.2, "mean_absolute_difference_in_changes_between_members_as_percent_of_their_mean_size": 11.5}, "r²SCAN-D4 against ωB97M-V": {"on_each_member's_sign": {"agree": 3, "disagree": 0}, "on_each_pair's_order": {"agree": 3, "disagree": 0}, "mean_difference": 0.0567, "mean_absolute_difference_as_percent_of_the_mean_size": 3.0, "mean_absolute_difference_in_changes_between_members_as_percent_of_their_mean_size": 8.8}, "B2GP-PLYP-D3(BJ) against ωB97M-V": {"on_each_member's_sign": {"agree": 3, "disagree": 0}, "on_each_pair's_order": {"agree": 3, "disagree": 0}, "mean_difference": 0.197, "mean_absolute_difference_as_percent_of_the_mean_size": 10.4, "mean_absolute_difference_in_changes_between_members_as_percent_of_their_mean_size": 18.6}, "CCSD(T) against ωB97M-V": {"on_each_member's_sign": {"agree": 2, "disagree": 0}, "on_each_pair's_order": {"agree": 1, "disagree": 0}, "mean_difference": 0.0, "mean_absolute_difference_as_percent_of_the_mean_size": 5.8, "mean_absolute_difference_in_changes_between_members_as_percent_of_their_mean_size": 19.5}}}]}